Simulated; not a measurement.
{"formula": "InSnICl2", "space_group": "P1", "property": "Mössbauer parameters", "of": {"nucleus": "119Sn"}, "method": {"name": "r²SCAN+rVV10", "program": "dft", "known_error": "In our tests its isomer shifts missed 27 measured ones by 0.12 mm/s on average, and its splittings were typically a quarter off, and too large for tin(II)."}, "notes": ["The parameters are for atoms at rest. Velocities are for the γ ray of 23.87 keV. The splitting has the sign of eQVzz, for the excited level's tabulated quadrupole moment Q of −132 mb (Stone, IAEA, INDC(NDS)-0833, 2021).", "The isomer shift is against CaSnO₃ or SnO₂, from the density at the nucleus by a straight line that is fitted to the measured shifts of 27 sites. How well it ranks similar crystals hasn't been tested.", "Spin–orbit coupling is left out, which can move the gradients at and beside In, Sn and I. In our tests it moved some heavy elements' by next to nothing, and Bi's in Bi₂Se₃ by over half.", "The remaining notes are on the crystal's structure and ground state.", "The gap of a halide in r²SCAN+rVV10 is typically 25 to 35% too narrow, by our tests.", "With spin–orbit coupling a gap in r²SCAN+rVV10 is usually too narrow, so it needn't be nearer the real one than the gap without."], "caution": "The crystal's structure or ground state is in some doubt; see the notes after the results.", "structure": {"cell": {"a": 5.546, "b": 5.531, "c": 6.247, "alpha": 69, "beta": 106.78, "gamma": 85.41}, "sites": [["In", "1a", 0, 0, 0], ["Sn", "1a", 0.5484, 0.2451, 0.4027], ["I", "1a", 0.3137, 0.4915, 0.869], ["Cl", "1a", 0.5463, 0.7987, 0.3291], ["Cl", "1a", 1.006, 0.2336, 0.3576]], "relaxed_in": "r²SCAN+rVV10", "starting_structure": "a calculated one, made by putting other elements into a structure from the Materials Project or the Crystallography Open Database and relaxing it with the learned potential PET-OMat"}, "values": {"sites": {"Sn": {"isomer_shift_mm_per_s": 3.76, "quadrupole_splitting_mm_per_s": 1.12, "Vzz_1e21_V_per_m2": -13.3, "asymmetry": 0.26, "Vzz_axis": "at 78° to its shortest bond (to Cl)"}}}, "ground_state": {"method": "r²SCAN+rVV10", "program": "dft", "energy_above_hull_meV_per_atom": 81, "magnetic_order": "none"}, "notes_on_the_results": {"notes": ["By Löwdin's projections, Sn's valence shell holds 1.84 s and 1.55 p electrons, of which the p orbital along the axis of Vzz holds 0.63 electrons, and the two across it 0.46 each on average. These counts move charge from anions to cations, so they compare only between sites with like neighbours, and to about 0.03 electron. In our tests an imbalance of under 0.2 electron followed the gradient poorly. In a few test crystals an s electron was worth about +3.6 mm/s of shift, and a p electron −0.4.", "The remaining notes are on the crystal's structure and ground state.", "The crystal's relaxation moved far from the starting structure."]}, "run_times": {"this_property": ["r²SCAN+rVV10 single point with electric field gradients (5 atoms, 294 k-points): 13 s on 16 vCPUs (Intel Xeon).", "r²SCAN+rVV10 single point (5 atoms, 294 k-points): 18 s on 16 vCPUs (Intel Xeon).", "Together these used 8.3 vCPU-minutes."]}}